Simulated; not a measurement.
{"formula": "YVB4", "space_group": "Pbam", "property": "electron–phonon coupling and superconductivity", "method": {"name": "Harmonic phonons and their coupling to the electrons by linear response in PBEsol, without spin–orbit coupling, and then the isotropic Eliashberg equations, with an assumed μ* of 0.13, the conventional value (arXiv:cond-mat/9604124), which we take at the phonons' root mean square energy", "program": "dft", "known_error": "In our tests on 33 superconductors, which were without spin–orbit coupling, it missed the measured transition temperatures by a factor of about two on average, and 19 values of λ that are inferred from experiment by a factor of 1.4."}, "notes": ["The mesh of phonons stands for a supercell 12 Å wide. The electrons' smearing of 0.4 eV, with which the phonons were calculated, can hide a weak charge-density wave. For the sums over the Fermi surface, the phonons and their coupling were interpolated onto a much denser mesh.", "A transition temperature of zero means that none was found down to 0.1 K.", "It's in PBEsol since the DFT code's linear response in r²SCAN, as we've set it up, could have outlasted the time that we give a run."], "caution": "Some of these results are doubtful; see the notes after them.", "values": {"electron_phonon_coupling_lambda": 0.13, "lambda_by_the_element_that_moves": {"Y": 0.03, "V": 0.04, "B": 0.06}, "three_lowest_branches_share_of_lambda_percent": 7, "most_strongly_coupled_share_of_the_zone_that_gives_half_of_lambda_percent": 29, "superconducting_temperature_K": 0.0, "superconducting_temperature_at_other_mu_star_K": {"0.10": 0, "0.16": 0}, "superconducting_temperature_anisotropic_K": 0.0, "sommerfeld_coefficient_with_phonon_enhancement_mJ_per_K2_per_mol_of_formula_units": 2.6, "states_of_both_spins_at_fermi_level_per_eV_per_atom": 0.16, "plasma_energy_eV": 1.8, "root_mean_square_fermi_speed_1e6_m_per_s": 0.27, "coupling_weighted_logarithmic_mean_phonon_energy_meV": 43, "coupling_weighted_root_mean_square_phonon_energy_meV": 54, "lambda_times_mean_square_phonon_energy_meV2": 380, "phonon_energy_below_which_half_of_lambda_lies_meV": 43, "highest_phonon_energy_meV": 110}, "structure": {"cell": {"a": 6.005, "b": 11.621, "c": 3.439}, "sites": [["Y", "4g", 0.1239, 0.1515, 0], ["V", "4g", 0.1266, 0.4173, 0], ["B", "4h", 0.0233, 0.6918, 0.5], ["B", "4h", 0.1144, 0.5473, 0.5], ["B", "4h", 0.1364, 0.9675, 0.5], ["B", "4h", 0.2146, 0.8147, 0.5]], "relaxed_in": "r²SCAN", "starting_structure": "a calculated one from the Materials Project"}, "ground_state": {"method": "r²SCAN", "program": "dft", "energy_above_hull_meV_per_atom": 0, "magnetic_order": "none"}, "notes_on_the_results": {"notes": ["The values aren't for the structure given, but for the one to which it relaxes again in PBEsol, where its volume is 2.1% smaller.", "The density of states is averaged over much less than 0.1 eV, and a mean over that range differs from it.", "With an eighth of the points on the mesh for the Fermi surface, λ comes out within 1%. The density of states on the mesh for the Fermi surface is 8% below the converged one, so λ is probably about as much too low. The figure that is given for the states at the Fermi level is the converged one, and not the mesh's. The phonons' own mesh wasn't refined. At q = (0, 0, 0.5), q = (0, 0.5, 0), q = (0, 0.5, 0.5), q = (0.5, 0, 0), q = (0.5, 0.5, 0) and q = (0.5, 0.5, 0.5) in the reciprocal axes of the cell that is given, where a distortion would double the primitive cell, the phonons are merely interpolated, so an instability there could be missed."]}, "run_times": {"this_property": ["PBEsol single point (24 atoms, 48 k-points): 16 s on 4 vCPUs (Intel Xeon).", "PBEsol single point (24 atoms, 360 k-points): 12 s on 16 vCPUs (Intel Xeon).", "PBEsol relaxation (24 atoms, 160 k-points, 7 steps): 12 s on 16 vCPUs (AMD EPYC).", "PBEsol DFPT electron–phonon coupling with its ground state, Boltzmann resistivity and Eliashberg equations (24 atoms, 162 k-points, 6-point q-mesh, 3,072-point fine k- and q-mesh): 55 min on 60 vCPUs (AMD EPYC).", "Together these used 55 vCPU-hours."]}}